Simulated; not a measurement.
{"formula": "BaPd2InSb", "space_group": "P4/nmm", "property": "relaxed structure and formation energy", "method": {"name": "r²SCAN+rVV10", "program": "dft"}, "notes": ["A learned potential took the relaxation's first steps, and DFT finished it. No distortion of lower symmetry was looked for, except any that an order of spins or orbitals brings, so the crystal may be unstable against one.", "The values with spin–orbit coupling rest on a further run, with no atom moved. All the others leave it out.", "The hull is built from a list of measured and predicted phases of these elements, in the same method. Most of those were relaxed by a learned potential and then loosely by DFT, which in a few left the potential's cell as it was.", "In our tests the cohesive energies of 22 transition metals missed by 0.4 eV per atom on average, and a compound carries its elements' errors in proportion.", "The states at the Fermi level are averaged over about 0.1 eV.", "A label such as Pd1 counts that element's sites, in the structure's order.", "The formation energy is relative to bcc Ba, fcc Pd (ferromagnetic in r²SCAN+rVV10, unlike the real metal; the moments lower that metal by about 10 meV per Pd atom), fcc In and rhombohedral Sb.", "Our list of phases has no other structure of this formula, so none was compared."], "values": {"formation_energy_eV_per_atom": -0.742, "energy_above_hull_meV_per_atom": 115, "cohesive_energy_eV_per_atom": 4.05, "band_gap_eV": 0.0, "states_at_fermi_level_per_eV_per_atom": 0.35, "unenhanced_sommerfeld_coefficient_mJ_per_K2_per_mol_of_atoms": 0.81, "density_g_per_cm3": 8.01, "volume_Å3_per_atom": 24.34, "magnetic_order": "none", "formation_energy_with_spin_orbit_eV_per_atom": -0.74, "band_gap_with_spin_orbit_eV": 0.0, "states_at_fermi_level_with_spin_orbit_per_eV_per_atom": 0.34, "dimensions_of_bonding": 3, "is_polar": false, "nearest_neighbours_Å": {"Pd–In": 2.71, "Pd–Sb": 2.72, "Ba–Pd": 3.51}, "neighbours": {"Ba": "9 Pd (4 at 3.51, 4 at 3.71 and 1 at 3.88 Å), 4 Sb at 3.59 Å and 5 In (4 at 3.68 and 1 at 3.75 Å)", "Pd1": "4 In at 2.71 Å, 4 Pd at 3.43 Å and 4 Ba at 3.51 Å", "Pd2": "4 Sb at 2.72 Å, 1 In at 2.73 Å and 5 Ba (4 at 3.71 and 1 at 3.88 Å)", "In": "5 Pd (4 at 2.71 and 1 at 2.73 Å) and 5 Ba (4 at 3.68 and 1 at 3.75 Å)", "Sb": "4 Pd at 2.72 Å, 4 Sb at 3.43 Å and 4 Ba at 3.59 Å"}, "lowest_mixture_of_other_formulas": [{"formula": "Pd13In9", "space_group": "P-3m1", "share_of_atoms": 0.367, "formation_energy_eV_per_atom": -0.597, "structure_is_by_analogy": true}, {"formula": "Ba3Pd4Sb4", "space_group": "C2/m", "share_of_atoms": 0.275, "formation_energy_eV_per_atom": -0.958, "structure_is_from": "Alexandria"}, {"formula": "Ba5Sb4", "space_group": "Cmce", "share_of_atoms": 0.225, "formation_energy_eV_per_atom": -1.316, "structure_is_from": "the Materials Project"}, {"formula": "Pd5In3", "space_group": "Pbam", "share_of_atoms": 0.133, "formation_energy_eV_per_atom": -0.593, "structure_is_from": "the Materials Project"}], "energy_above_that_mixture_meV_per_atom": 115}, "structure": {"origin_choice": 2, "cell": {"a": 4.849, "c": 10.352}, "sites": [["Ba", "2c", 0.25, 0.25, 0.2449], ["Pd", "2a", 0.75, 0.25, 0], ["Pd", "2c", 0.25, 0.25, 0.6193], ["In", "2c", 0.25, 0.25, 0.883], ["Sb", "2b", 0.75, 0.25, 0.5]], "relaxed_in": "r²SCAN+rVV10", "before_relaxation": {"source": "a calculated one from the Open Quantum Materials Database", "space_group": "P4/nmm", "origin_choice": 2, "cell": {"a": 4.89, "c": 10.513}, "sites": [["Ba", "2c", 0.25, 0.25, 0.2451], ["Pd", "2a", 0.75, 0.25, 0], ["Pd", "2c", 0.25, 0.25, 0.6184], ["In", "2c", 0.25, 0.25, 0.8826], ["Sb", "2b", 0.75, 0.25, 0.5]]}}, "notes_on_the_results": {"notes": ["No lower state came from starting with parallel spins."], "on_the_method": {"known_error": "On compounds with a large volume per atom in our tests, it missed measured formation enthalpies by 0.06 eV per atom and volumes by 1.7% on average. Its competing phases and elements may have used any of our builds. Put on one zero, their energies agreed within 0.13 meV per atom in nine of ten, but about one magnetic run in fifty ended in another state."}}, "run_times": {"relaxation_and_ground_state": ["The learned potential PET-MAD, first guess at the structure, which DFT may not use (10 atoms): 12 s on 4 vCPUs (AMD EPYC).", "r²SCAN+rVV10 single point, 5 runs (10 atoms): from 14 s (128 k-points, light settings) to 39 s (128 k-points, spin-polarised, light settings) on 4 vCPUs (Intel Xeon), summing to 2.0 min.", "r²SCAN+rVV10 relaxation (10 atoms, 192 k-points, 5 steps): 12 s on 16 vCPUs (Intel Xeon).", "r²SCAN+rVV10 single point with band energies (10 atoms, 192 k-points, bands at 121 k-points): 15 s on 16 vCPUs (Intel Xeon).", "r²SCAN+rVV10 single point with density of states (10 atoms, 72 k-points, 576-point k-mesh for the density of states): 10 s on 16 vCPUs (Intel Xeon).", "r²SCAN+rVV10+SOC single point with density of states (10 atoms, 72 k-points, 576-point k-mesh for the density of states): 31 s on 16 vCPUs (Intel Xeon).", "Together these used 27 vCPU-minutes."]}}